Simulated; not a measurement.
{"formula": "TiNbGaC", "space_group": "P-6m2", "property": "surface energy and work function", "of": {"face": "(1 0 -1 0)", "terminations": ["Ga (out of Ti2Ga), with 2 Nb (out of Nb2Ga) at 0.89 Å and 2 C at 1.78 Å beneath it as cut", "Ga (out of Nb2Ga), with 2 Ti (out of Ti2Ga) at 0.89 Å and 2 C at 1.78 Å beneath it as cut"]}, "method": {"name": "r²SCAN on a slab", "program": "dft", "known_error": "In our r²SCAN tests, work functions were 0.2 eV too low on average and up to 0.7 (37 faces of 16 crystals), and five elements' mean surface energies within 21% of measurement; compounds' are untested."}, "notes": ["The surface stress is rough: in our test on one face of a metal, it went from 0.8 to 1.9 N/m with the mesh and the thickness.", "The cut isn't flat, but goes round some atoms.", "The cut breaks 9.6 Ga–Ga (3.08 Å), 9.6 Nb–Nb (3.08 Å), 9.6 Ti–Nb (2.99 Å), 9.6 Ti–Ti (3.08 Å), 4.8 Nb–C (2.20 Å), 4.8 Nb–Ga (2.83 Å), 4.8 Ti–C (2.10 Å) and 4.8 Ti–Ga (2.81 Å) bonds per nm², for the two new faces together.", "The slab's two sides differ, so its energy and stress are their means, and any pair of numbers is in the order of the terminations.", "The slab is bare and stoichiometric. A learned potential (PET-OMat) chose its cut and starting positions, from which r²SCAN relaxed it, with its middle held. A reconstruction may have been missed, and no other thickness was tried."], "structure": {"cell": {"a": 3.084, "c": 13.545}, "sites": [["Ti", "2g", 0, 0, 0.34], ["Nb", "2h", "1/3", "2/3", 0.1626], ["Ga", "1a", 0, 0, 0], ["Ga", "1d", "1/3", "2/3", 0.5], ["C", "2i", "2/3", "1/3", 0.2574]], "relaxed_in": "r²SCAN", "starting_structure": "a calculated one from the Open Quantum Materials Database", "slab": {"atoms": 32, "thickness_A": 10.7, "surface_cell": {"a": 3.08, "b": 13.54, "gamma": 90.0}}}, "values": {"mean_surface_energy_J_per_m2": 2.07, "work_function_eV": [4.18, 3.96], "mean_tensile_surface_stress_averaged_over_directions_N_per_m": 1.7, "outer_atoms_move_out_from_slab_middle_A": [{"Ga": -0.18}, {"Ga": -0.36}]}, "ground_state": {"method": "r²SCAN", "program": "dft", "energy_above_hull_meV_per_atom": 0, "magnetic_order": "none"}, "run_times": {"this_property": ["The learned potential PET-OMat, first guess at the structure, which DFT may not use (8 atoms): 7 s on 4 vCPUs (Intel Xeon).", "The learned potential PET-OMat, screening and relaxations of candidate slabs, 3 runs (at most 112 atoms): from 71 s (1 face) to 3.0 min (13 faces) on 16 vCPUs, summing to 5.5 min.", "r²SCAN relaxation in a fixed cell (8 atoms, 144 k-points, cell with vacuum, 4 steps): 14 s on 4 vCPUs (AMD EPYC).", "r²SCAN relaxation in a fixed cell, 3 runs (cell with vacuum): from 50 s (32 atoms, 36 k-points, 5 steps) to 2.3 min (64 atoms, 18 k-points, 6 steps) on 16 vCPUs (AMD EPYC), summing to 4.7 min.", "r²SCAN single point, 4 runs (8 atoms): from 15 s (324 k-points, cell with vacuum) to 1.9 min (1,800 k-points) on 4 vCPUs (AMD EPYC), summing to 3.8 min.", "r²SCAN single point, 4 runs: from 44 s (32 atoms, 72 k-points, cell with vacuum) to 3.9 min (64 atoms, 36 k-points, cell with vacuum) on 16 vCPUs, summing to 6.5 min.", "Together these used 4.7 vCPU-hours.", "These runs were for 4 cuts of its faces together."]}}